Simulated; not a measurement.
{"formula": "K3Sr2AmO6", "space_group": "C2/m", "property": "relaxed structure and formation energy", "method": {"name": "r²SCAN", "program": "dft", "known_error": "On compounds of Pa to Cm in our tests, with or without rVV10, it missed over 50 measured formation enthalpies by 0.07 to 0.08 eV per atom and 147 volumes by 2.2% on average."}, "notes": ["DFT took every step of the relaxation. No distortion of lower symmetry was looked for, except any that an order of spins or orbitals brings, so the crystal may be unstable against one.", "The values with spin–orbit coupling rest on a further run, with no atom moved and the spins started along c. All the others leave it out. With Pa to Cm we haven't tested the coupling's effect on the formation energy against measurement, and it can differ much between functionals and between programs.", "The hull is built from a list of measured and predicted phases of these elements, in the same method. Most of those were relaxed by a learned potential and then loosely by DFT, which in a few left the potential's cell as it was.", "In our tests the cohesive energies of Th to Cm missed by up to 1 eV per atom.", "The density takes Am's mass number as 243.", "A label such as K1 counts that element's sites, in the structure's order.", "Our list of phases has no other structure of this formula, so none was compared.", "Nearly all the compounds of Am from which the hull is built are copies of like elements' compounds, so a missing competing phase is likelier than usual.", "A partly filled 5f shell has several states in r²SCAN, and a calculation can end in one that is up to 0.1 eV per atom above the lowest, with another gap and another ranking of the magnetic orders. In our tests against measurement, r²SCAN bound trivalent americium too weakly, by about 0.8 eV for each Am atom, and tetravalent by 0.4. So it can make americium divalent where it really isn't.", "The moments on americium are the spins alone, without the orbital moment, which opposes the spin and is usually as large or larger. The real moments on americium, and their order, may be quite different, or they may vanish.", "Americium has no stable isotope, so this crystal is radioactive.", "With spin–orbit coupling a gap in r²SCAN is usually too narrow, so it needn't be nearer the real one than the gap without.", "r²SCAN can choose the wrong magnetic order, or give one to a crystal that really has none."], "caution": "Some of these results are doubtful; see the notes after them.", "values": {"formation_energy_eV_per_atom": -2.45, "energy_above_hull_meV_per_atom": 0, "cohesive_energy_eV_per_atom": 4.57, "band_gap_eV": 1.36, "gap_is_direct": true, "least_direct_gap_eV": 1.36, "density_g_per_cm3": 5.02, "volume_Å3_per_atom": 17.39, "magnetic_order": "ferromagnetic", "kind_of_order_is_decided_in_this_method": false, "net_moment_μB_per_formula_unit": 4.0, "formation_energy_with_spin_orbit_eV_per_atom": -2.498, "band_gap_with_spin_orbit_eV": 1.15, "dimensions_of_bonding": 3, "is_polar": false, "nearest_neighbours_Å": {"Am–O": 2.17, "Sr–O": 2.53, "K–O": 2.72}, "neighbours": {"K1": "6 O (4 at 2.72 and 2 at 3.03 Å) [KO₆ octahedron, uneven bonds, angles 71 to 109°]", "K2": "6 O (4 at 2.73 and 2 at 3.01 Å) [KO₆ octahedron, uneven bonds, angles 70 to 103°]", "Sr": "6 O at 2.53 Å [SrO₆ octahedron, angles 73 to 100°]", "Am": "6 O at 2.17 Å [AmO₆ octahedron]", "O1": "1 Am at 2.17 Å, 2 Sr at 2.53 Å and 3 K (2 at 2.73 and 1 at 3.03 Å)", "O2": "1 Am at 2.17 Å, 2 Sr at 2.53 Å and 3 K (1 at 2.72, 1 at 2.73 and 1 at 3.01 Å)"}, "shortest_distances_of_other_pairs_Å": {"K–K": 3.6, "Sr–Am": 3.61, "Sr–Sr": 3.61, "K–Sr": 3.72, "K–Am": 3.72}, "lowest_mixture_of_other_formulas": [{"formula": "K3AmO4", "space_group": "P2/c", "share_of_atoms": 0.667, "formation_energy_eV_per_atom": -2.121, "structure_is_by_analogy": true}, {"formula": "SrO", "space_group": "Fm-3m", "share_of_atoms": 0.333, "formation_energy_eV_per_atom": -2.976, "structure_is_from": "the Materials Project"}], "energy_above_that_mixture_meV_per_atom": -45}, "structure": {"cell": {"a": 6.253, "b": 10.818, "c": 6.52, "beta": 108.81}, "sites": [["K", "2a", 0, 0, 0], ["K", "4g", 0, 0.3335, 0], ["Sr", "4h", 0, 0.1667, 0.5], ["Am", "2d", 0, 0.5, 0.5], ["O", "4i", 0.2751, 0, 0.6924], ["O", "8j", 0.2103, 0.3547, 0.6944]], "relaxed_in": "r²SCAN", "before_relaxation": {"source": "a guess, made by putting other elements into another crystal's structure, with its cell estimated from like compounds, by learned potentials and a fit to DFT's volumes", "left_out_as_compressed": true, "compared_with": "the relaxed cell, which is over 3% larger"}}, "notes_on_the_results": {"notes": ["The lowest orders that were compared lie within 1 meV per magnetic atom of each other, so in this method the crystal would order only below about 10 K, if at all, unless other pairs of spins couple more strongly.", "Through its 6 O, Sr shares edges with 3 Sr and 3 Am. Through its 6 O, Am shares edges with 6 Sr. That count leaves out K.", "The formation energy is relative to bcc K, fcc Sr (ferromagnetic in r²SCAN, unlike the real metal; the moments lower that metal by about 8 meV per Sr atom), distorted double hcp Am (antiferromagnetic in r²SCAN, unlike the real metal) and O₂ molecules.", "The relaxed crystal is itself among the listed phases, one built by analogy with a form of K₃Sr₂UO₆.", "The magnetic order is undecided, since the lowest states are too close to rank with confidence.", "The gap depends on the order: in r²SCAN and on the same k-points, another state, with opposed spins and no net moment, has a gap that is 0.08 eV wider.", "The band gap is direct, at the zone-boundary point k = (0, 1, 0). Both edges of the gap belong to the majority spin. The valence bands are as high at the zone-boundary point k = (0.5, 0.5, −0.5), to within 0.01 eV. r²SCAN puts the filled 5f levels of americium too high and the empty ones too low, so the real gap may be much wider than r²SCAN's, as it was by 1.5 to 2 eV in our tests of three dioxides. Here k is in the reciprocal axes of the conventional cell."]}, "run_times": {"relaxation_and_ground_state": ["r²SCAN single point, 6 runs (spin-polarised): from 27 s (12 atoms, 45 k-points, light settings) to 62 s (24 atoms, 24 k-points, light settings) on 4 vCPUs (Intel Xeon), summing to 4.1 min.", "r²SCAN single point, 7 runs (spin-polarised): from 16 s (24 atoms, 30 k-points, light settings) to 36 s (24 atoms, 32 k-points, light settings) on 16 vCPUs (Intel Xeon), summing to 3.4 min.", "r²SCAN relaxation (12 atoms, 60 k-points, spin-polarised, 6 steps): 40 s on 16 vCPUs (Intel Xeon).", "r²SCAN single point with band energies, 2 runs (12 atoms, 192 k-points, spin-polarised): 43 s (bands at 84 k-points) and 46 s (bands at 32 k-points) on 16 vCPUs (Intel Xeon).", "r²SCAN single point with band energies (12 atoms, 30 k-points, bands at 15 k-points, spin-polarised): 36 s on 4 vCPUs (Intel Xeon).", "r²SCAN+SOC single point with band energies, 2 runs (12 atoms, 30 k-points): 67 s (bands at 15 k-points) and 7.2 min (with a search for the band edges over many further k-points) on 16 vCPUs (Intel Xeon).", "Together these used 4.0 vCPU-hours."]}}